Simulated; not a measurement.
{"formula": "B4C", "space_group": "Cm", "property": "the band gap as a Kohn–Sham gap plus an explicit derivative discontinuity", "method": {"name": "the GLLB-SC potential, starting from the crystal as relaxed in r²SCAN", "program": "GPAW 26.7.0", "run_in": "GLLB-SC", "in_general": "Kuisma and colleagues' potential (2010) models exact exchange, and jumps when an electron is added. It runs self-consistently on the ground state's structure, in any antiferromagnetic order, without spin–orbit coupling. Against measured gaps (Tran and Blaha's list, 2017), at measured cells, ours err by 0.35 eV without bias for 29 common s–p semiconductors. They average 0.8 eV too high for 19 wide-gap insulators, and 0.9 too low for four copper(I) compounds. GPAW gives the levels and the discontinuity, and our own scripts find the band edges. Any check in JDFTx uses pseudopotentials from an atomic solver of our own, since it can't read GPAW's files.", "caveats": ["Real boron carbide has mostly B₁₁C icosahedra and C–B–C chains, and is rhombohedral because the C takes different places in different icosahedra. In this ordered monoclinic model it always takes the same."]}, "structure": {"cell": {"a": 8.753, "b": 5.594, "c": 5.045, "beta": 118.8}, "sites": [["B", "2a", 0, 0, 0], ["B", "2a", 0.1852, 0, 0.6568], ["B", "2a", 0.3834, 0, 0.6312], ["B", "2a", 0.6939, 0, 0.8083], ["B", "4b", 0.0249, 0.1625, 0.324], ["B", "4b", 0.1327, 0.2568, 0.1185], ["B", "4b", 0.2509, 0.2543, 0.5141], ["B", "4b", 0.3566, 0.161, 0.304], ["C", "2a", 0.1965, 0, 0.9944], ["C", "2a", 0.5729, 0, 0.9232], ["C", "2a", 0.8177, 0, 0.701]], "relaxed_in": "r²SCAN", "starting_structure": "a calculated one from the Materials Project"}, "values": {"band_gap_in_GLLB-SC_in_eV": 4.31, "excess_of_the_least_direct_gap_over_the_band_gap_in_GLLB-SC_in_eV": 0.28}, "notes_on_the_results": {"notes": ["Band gap in GLLB-SC, by GPAW, on the structure that r²SCAN gave: 4.31 eV, indirect, from the zone-boundary point k = (1, 0, 0) to the zone-boundary point k = (1, 0, −0.5). The least direct gap is 4.59 eV, at the zone-boundary point k = (1, 0, 0). Here k is in the reciprocal axes of the conventional cell.", "The Kohn–Sham levels lie 3.12 eV apart, and the derivative discontinuity raises the empty ones by 1.19 eV.", "Band gap in r²SCAN itself, by our DFT code in the ground state: 3.22 eV, indirect, from the zone-boundary point k = (1, 0, 0) to the zone-boundary point k = (0, 0, 0.5)."]}, "run_times": {"this_calculation": ["GPAW, GLLB-SC ground state and band-edge search (15 atoms, 80 k-points): 97 s on 16 vCPUs (AMD EPYC)."]}}